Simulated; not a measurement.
{"formula": "BaPtZn", "space_group": "Pnma", "property": "orbital make-up of the electronic states", "method": {"name": "r²SCAN, with Löwdin's projections of the states", "program": "our DFT code", "known_error": "In our tests on 61 crystals, our DFT code and VASP agreed within 0.05 eV on a centre and 1 point on a share nine times in ten, but another choice of orbitals often changes a share by 10 to 60% of itself, and typically moves a centre by 0.1 eV, or by 0.3 for an early metal's d and 0.7 for a metal's p."}, "notes": ["Our DFT code projects the states on free atoms' orbitals, made orthogonal by Löwdin's method, and our own script averages over energy, so counts and shares are approximate.", "A shell's centre is the mean energy of the middle 80% of its filled states, over all its element's atoms, and its marks are the means around their 10% and 90% points. Its count includes its share of the bonds, so a formally empty shell has one too.", "In our tests against measurement (in arXiv:1505.05245 and arXiv:2007.11150), r²SCAN put the d states of Zn and Cd 1.6 to 3.2 eV too high.", "Energies are from the Fermi level, and states are counted down to −12 eV, or −17 for Ba 5p and Zn 3d. A shell may have gaps between its marks, so its centre is a mean and needn't be a level. Weight in a distant band can pull a mark far out, and the centre too.", "Densities of states are of both spins, and are converged to about 5%, except beside narrow peaks and in dips. Those at the Fermi level are averaged over about 0.1 eV, so beside a steep edge they take in its tail.", "The empty d shell of Ba is projected on for the shares, and not for the counts.", "The d shell of Ba is wide enough to take in part of the neighbours' states, so its weight at the Fermi level can be too high.", "These states are calculated without spin–orbit coupling, which would split Ba 5p and Pt 5d."], "caution": "Some of these results are doubtful; see the notes after them.", "structure": {"cell": {"a": 7.571, "b": 4.41, "c": 9.174}, "sites": [["Ba", "4c", 0.0237, 0.25, 0.1875], ["Pt", "4c", 0.2934, 0.25, 0.9162], ["Zn", "4c", 0.1309, 0.25, 0.5425]], "relaxed_in": "r²SCAN", "starting_structure": "a guess, made by putting other elements into a known structure and scaling its cell"}, "values": {"filled_shells": {"Ba 5p": {"electrons_per_atom": 6.0, "centre_eV": -13.79, "lower_mark_eV": -14.1, "upper_mark_eV": -13.4}, "Pt 5d": {"electrons_per_atom": 9.5, "centre_eV": -2.89, "lower_mark_eV": -4.0, "upper_mark_eV": -2.3}, "Zn 3d": {"electrons_per_atom": 10.0, "centre_eV": -7.35, "lower_mark_eV": -7.5, "upper_mark_eV": -7.1}}, "states_at_the_fermi_level_per_eV_per_atom": 0.32, "mean_states_per_eV_per_atom_in_ranges_from_the_fermi_level": {"−1.5 to 0 eV": 0.37, "−0.3 to 0 eV": 0.26, "0 to 0.3 eV": 0.43, "0 to 1.5 eV": 0.59}, "shares_at_the_fermi_level_percent": {"Ba 5d": 40, "Pt 5d": 10, "the rest": 49}, "states_at_the_fermi_level_per_eV_per_atom_of_its_element": {"Ba 5d": 0.39, "Pt 5d": 0.099, "Zn 3d": 0.004}}, "ground_state": {"method": "r²SCAN", "program": "our DFT code", "energy_above_hull_meV_per_atom": 51, "magnetic_order": "none"}, "notes_on_the_results": {"notes": ["Within 1.5 eV of the Fermi level the density of states, per eV and atom and averaged over about 0.1 eV, is highest (0.67) at +0.85 eV. Within 1.5 eV of the Fermi level it is lowest (0.22) at −0.30 eV.", "The rest of the states lies in shells that aren't named, such as most elements' outer s, or in no orbital, as between the atoms. At the Fermi level it is so large that the named shells are a poor description. Most metals' empty p shells aren't projected on, so their neighbours' counts and shares take in part of that weight.", "The remaining notes are on the crystal's structure and ground state.", "The crystal's relaxation moved far from the starting structure.", "The crystal lies 51 meV per atom above another structure of this formula, one from OQMD in space group P6_3/mmc."]}, "run_times": {"this_property": ["Our DFT code, r²SCAN single point with density of states, 2 runs (12 atoms, 160 k-points, 945-point k-mesh for the density of states): 56 to 65 s each on 16 vCPUs (Intel Xeon).", "Of these, the runs added for the analysis of the shells (methods run: r²SCAN) used 15 vCPU-minutes.", "Of these, the runs added for the analysis of the Fermi level (methods run: r²SCAN) used 17 vCPU-minutes.", "A calculation may also rest on runs that weren't added for it."]}}